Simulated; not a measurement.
{"formula": "CaWO4", "space_group": "I4_1/amd", "property": "electric field gradients and quadrupole couplings", "method": {"name": "r²SCAN", "program": "dft", "known_error": "In our tests on 74 crystals, 83 quadrupole couplings of various elements lay typically 10% from the measured ones, and within 25% four times in five, though small ones can be far off."}, "notes": ["The gradients are for atoms at rest. Vzz is the tensor's principal value of largest size. A coupling is the size of eQVzz/h, for the isotope's tabulated quadrupole moment Q (Stone, IAEA, INDC(NDS)-0833, 2021).", "Spin–orbit coupling is left out, which can move the gradients at and beside W. In our tests it moved some heavy elements' by next to nothing, and Bi's in Bi₂Se₃ by over half.", "We haven't compared a gradient at W with measurement, so the known error doesn't cover it.", "The remaining notes are on the crystal's structure and ground state.", "In a wide-gap oxide of Ti, V, Nb, Ta, Mo or W, the gap in r²SCAN is typically 0 to 15% below the measured edge of absorption, by our tests."], "caution": "The crystal's structure or ground state is in some doubt; see the notes after the results.", "structure": {"origin_choice": 2, "cell": {"a": 7.367, "c": 6.648}, "sites": [["Ca", "4a", 0, 0.75, 0.125], ["W", "4b", 0, 0.25, 0.375], ["O", "16h", 0, 0.06, 0.2103]], "relaxed_in": "r²SCAN", "starting_structure": "a guess, made by putting other elements into a known structure and scaling its cell"}, "values": {"sites": {"Ca": {"Vzz_1e21_V_per_m2": 3.15, "asymmetry": 0.0, "isotope": "43Ca", "quadrupole_coupling_size_MHz": 3.11, "highest_NQR_line_MHz": 0.667}, "W": {"Vzz_1e21_V_per_m2": -14.3, "asymmetry": 0.0}, "O": {"Vzz_1e21_V_per_m2": 1.54, "asymmetry": 0.66, "Vzz_axis": "at 17° to its shortest bond (to W)", "isotope": "17O", "quadrupole_coupling_size_MHz": 0.953, "highest_NQR_line_MHz": 0.267}}}, "ground_state": {"method": "r²SCAN", "program": "dft", "energy_above_hull_meV_per_atom": 55, "magnetic_order": "none"}, "notes_on_the_results": {"notes": ["By Löwdin's projections, O's p orbital along the axis of Vzz holds 1.57 electrons, and the two across it 1.65 each on average. These counts move charge from anions to cations, so they compare only between sites with like neighbours, and to about 0.03 electron. In our tests an imbalance of under 0.2 electron followed the gradient poorly.", "The remaining notes are on the crystal's structure and ground state.", "The crystal lies 55 meV per atom above another structure of this formula, a measured one (COD 9009627) in space group I4_1/a."]}, "run_times": {"this_property": ["r²SCAN single point with electric field gradients (12 atoms, 6×6×6 k-mesh): 7 s on 4 vCPUs (AMD EPYC).", "r²SCAN single point (12 atoms, 6×6×6 k-mesh): 11 s on 4 vCPUs (AMD EPYC).", "Together these used 72 vCPU-seconds."]}}